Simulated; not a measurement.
{"material": "Cmcm NiB(010) on P6₃/mmc Hf₃Al₃C₅(0001)", "family": "joints between two conductors", "design": {"substrate": "Hf3Al3C5", "film": "NiB", "fit": 1}, "method": "One abrupt interface between two stoichiometric slabs in vacuum, at 0 K, with the film strained to the substrate. Indices are on the axes of each space group's standard setting. Each crystal was relaxed beforehand in r²SCAN+rVV10 in VASP. The learned potential PET-MAD ranked its faces and endings, and with D3 chose the arrangement, and but for magnetic metals and some other magnets set the film's thinning and inner displacements and each slab's far face, which DFT holds as they are. r²SCAN+rVV10 in our DFT code (PAW, 480 eV, dipole correction) relaxed up to 6 Å on each side of the interface, and the same atoms of each slab alone, for up to three pairs of endings. The values are those of the pair with the highest work of separation less the cost of its two cuts, which is the potential's less what the bare slabs gain in DFT.", "check_against_measurements": {"summary": "The works were compared with published values for 30 pairs. The 6 pairs of solid elements, whose values rest on estimated surface energies, were 0.27 J/m² off (root mean square), but the 24 of a metal on a carbide, nitride or boride, mostly measured as liquid drops and then raised by 28% (the median by which the solid metals' calculated surface energies exceed their liquids' measured surface tensions), were 1.3 J/m² too high on average, and their differences hardly beat predicting none (1.15 against 1.26 J/m²). The work functions of 41 faces, nearly all of elements, were 0.31 eV off, and 0.11 eV too low on average. Works between other compounds, and the distance, are unchecked. About a fifth of the library was added after this comparison: most of its magnets, ordered alloys and semimetals, every crystal of over 24 atoms, and those with Pr, Nd or a noble gas.", "properties": {"work of separation": {"bar": "missed, with an error in a change of 1.18 J/m², against a bar of 0.45 and 1.44 for predicting no change", "least_change_taken_as_resolved": "1.45 J/m²"}, "contact potential": {"bar": "missed, with an error in a change of 0.41 eV, against a bar of 0.30 and 0.82 for predicting no change", "least_change_taken_as_resolved": "0.45 eV"}}}, "warnings": ["Nothing tests how far the two crystals would react in time, or whether this interface could be grown. Other faces, endings or oxygen contents can give very different values."], "caution": "Some of these results are doubtful; see the notes after them.", "substrate": {"formula": "Hf3Al3C5", "space_group": "P6_3/mmc", "lattice_lengths_A": [3.312, 3.312, 27.327], "face": "(0001)", "cells_in_the_ending": 1, "outer_planes_before_relaxing": "Al, C at 0.7 Å, Hf at 2.2 Å", "on_the_relaxed_bare_face": "each element's outermost atom lies at a depth of 0.0 Å for Al, 0.6 Å for C and 2.2 Å for Hf", "bare_work_function_eV": 3.3}, "film": {"formula": "NiB", "space_group": "Cmcm", "lattice_lengths_A": [2.908, 7.304, 2.959], "face": "(010)", "cells_in_the_ending": 1, "outer_planes_before_relaxing": "Ni, B at 0.6 Å, B at 1.6 Å, Ni at 2.1 Å", "on_the_relaxed_bare_face": "each element's outermost atom lies at a depth of 0.0 Å for Ni and 0.4 Å for B", "note": "The lattice lengths are the unstrained crystal's, and the bare levels the strained film's.", "bare_work_function_eV": 5.19}, "fit": "8 cells of NiB(010) on 7 of Hf₃Al₃C₅(0001), with [100] along [1-100], in 66.5 Å² and 173 atoms; the film is strained by −1.4% and −2.1% in the plane and +1.6% along its normal", "values": {"work_of_separation_J_per_m2": 3.23, "shortest_distance_across_A": 2.36, "contact_potential_eV": 1.89}, "standard_errors": {}, "definitions": {"work_of_separation_J_per_m2": "The energy to part the interface into two relaxed slabs, with the film still strained.", "shortest_distance_across_A": "The shortest distance between an atom of the substrate and one of the film.", "contact_potential_eV": "The film's work function less the substrate's, on the bare faces that join."}, "search": ["the learned potential PET-MAD, with D3's dispersion, relaxed 32 placings of 2 pairs of endings, and has a work of separation of 3.37 J/m² for this one", "Hf₃Al₃C₅ ends, before relaxing and in one cell of its face, in Al, C at 0.7 Å, Hf at 2.2 Å", "NiB ends, before relaxing and in one cell of its face, in Ni, B at 0.6 Å, B at 1.6 Å, Ni at 2.1 Å"], "other_endings": ["in the same DFT with Hf₃Al₃C₅ ending in AlC, Al at 2.0 Å, C at 2.7 Å, which ranks 1.44 J/m² behind: contact potential +0.89 eV and work of separation 1.85 J/m², with a bare work function of 4.30 eV for Hf₃Al₃C₅ and Ni–C nearest across (its joined cell's furthest atom, of Al, moved 0.28 Å)"], "bonding": "shortest distance across 2.36 Å (B–Al, the film's atom first); contacts within 1.17 times their covalent radii and 0.7 Å of both atoms' shortest: B–Al 1.5 per nm² at 2.36 Å, Ni–Al 22.6 per nm² at 2.40–2.86 Å", "structure": {"cell_A": [[0.0, 5.737, 0.0], [-11.593, -2.868, 0.0], [0.0, 0.0, 38.4]], "symbols": "Al C Al C Hf C Hf C Hf C Al Al C Al C Hf C Hf C Hf C Al Al C Al C Hf C Hf C Hf C Al Al C Al C Hf C Hf C Hf C Al Al C Al C Hf C Hf C Hf C Al Al C Al C Hf C Hf C Hf C Al Al C Al C Hf C Hf C Hf C Al Ni B B Ni Ni B B Ni Ni B B Ni Ni B B Ni Ni B B Ni Ni B B Ni Ni B B Ni Ni B B Ni Ni B B Ni Ni B B Ni Ni B B Ni Ni B B Ni Ni B B Ni Ni B B Ni Ni B B Ni Ni B B Ni Ni B B Ni Ni B B Ni Ni B B Ni Ni B B Ni Ni B B Ni Ni B B Ni Ni B B Ni Ni B B Ni", "substrate_atoms": 77, "positions_from_the_learned_potential_A": [[-9.94, -0.0, 7.52], [-8.28, 0.95, 7.74], [-8.28, 0.96, 9.7], [-9.94, 0.0, 10.61], [-9.94, 1.91, 11.99], [-8.28, 0.96, 13.29], [-9.94, -0.0, 14.62], [-9.94, 1.91, 15.98], [-8.29, 0.96, 17.23], [-9.94, -0.0, 18.61], [-9.93, 1.85, 19.57], [-6.63, -0.0, 7.52], [-4.97, 0.95, 7.74], [-4.97, 0.96, 9.7], [-6.62, 0.0, 10.61], [-6.63, 1.91, 11.99], [-4.97, 0.96, 13.29], [-6.62, -0.0, 14.62], [-6.62, 1.91, 15.98], [-4.98, 0.96, 17.24], [-6.61, -0.0, 18.63], [-6.67, 1.86, 19.56], [-8.28, 2.87, 7.52], [-6.63, 3.82, 7.74], [-6.62, 3.83, 9.7], [-8.28, 2.87, 10.61], [-8.28, -0.96, 11.99], [-6.62, 3.82, 13.29], [-8.28, 2.87, 14.63], [-8.28, -0.96, 15.98], [-6.61, 3.83, 17.25], [-8.29, 2.87, 18.75], [-8.27, -0.92, 19.47], [-3.32, -0.0, 7.52], [-1.66, 0.95, 7.74], [-1.65, 0.96, 9.7], [-3.31, 0.0, 10.61], [-3.31, 1.91, 11.99], [-1.66, 0.96, 13.29], [-3.31, 0.0, 14.63], [-3.31, 1.91, 15.98], [-1.67, 0.96, 17.25], [-3.28, -0.0, 18.69], [-3.37, 1.9, 19.53], [-4.97, 2.87, 7.52], [-3.31, 3.82, 7.74], [-3.31, 3.83, 9.7], [-4.97, 2.87, 10.61], [-4.97, -0.96, 11.99], [-3.31, 3.82, 13.29], [-4.97, 2.87, 14.63], [-4.97, -0.96, 15.98], [-3.3, 3.83, 17.24], [-5.0, 2.86, 18.71], [-4.92, -0.95, 19.51], [-0.0, 5.73, 7.52], [-9.94, -1.92, 7.74], [-9.94, -1.91, 9.7], [-11.59, -2.87, 10.61], [-0.0, 1.91, 11.99], [-9.94, -1.91, 13.29], [-0.0, 0.0, 14.63], [-0.0, 1.91, 15.98], [-9.94, -1.91, 17.26], [-11.57, 2.87, 18.74], [-0.02, 1.95, 19.47], [-1.66, 2.87, 7.52], [-0.0, 3.82, 7.74], [-11.59, 0.96, 9.7], [-1.66, 2.87, 10.61], [-1.66, 4.78, 11.99], [0.0, 3.82, 13.29], [-1.65, 2.87, 14.62], [-1.66, 4.78, 15.98], [-11.58, 0.96, 17.23], [-1.68, 2.87, 18.65], [-1.6, 4.74, 19.56], [-6.98, 0.29, 30.88], [-5.53, 1.73, 30.46], [-6.98, 1.73, 29.41], [-5.53, 3.16, 28.79], [-6.98, 1.72, 27.29], [-5.53, 3.16, 26.72], [-6.98, 3.15, 25.7], [-5.53, 1.73, 25.13], [-6.98, 0.31, 23.63], [-5.53, 1.74, 23.0], [-6.97, 1.75, 21.95], [-5.51, 3.21, 21.47], [-4.08, 0.29, 30.88], [-2.64, 1.73, 30.46], [-4.08, 1.73, 29.41], [-2.64, 3.16, 28.79], [-4.09, 1.72, 27.29], [-2.63, 3.16, 26.72], [-4.08, 3.16, 25.71], [-2.63, 1.72, 25.14], [-4.08, 0.3, 23.63], [-2.63, 1.72, 23.06], [-4.07, 1.74, 22.0], [-2.61, 3.13, 21.55], [-1.19, 0.29, 30.88], [-11.33, -1.14, 30.46], [-1.19, 1.73, 29.41], [-11.33, 0.29, 28.79], [-1.19, 1.72, 27.29], [-11.33, 0.29, 26.72], [-1.18, 3.16, 25.7], [-11.32, -1.15, 25.14], [-1.18, 0.28, 23.61], [-11.32, -1.18, 23.08], [-1.18, 1.71, 22.04], [-11.33, 0.21, 21.58], [-9.88, 3.16, 30.88], [-8.43, -1.14, 30.46], [-9.88, -1.14, 29.41], [-8.43, 0.29, 28.79], [-9.88, -1.14, 27.29], [-8.43, 0.29, 26.72], [-9.88, 0.29, 25.7], [-8.43, -1.15, 25.14], [-9.88, 3.13, 23.6], [-8.43, -1.18, 23.08], [-9.88, -1.15, 22.04], [-8.43, 0.21, 21.59], [-6.98, 3.16, 30.88], [-5.53, -1.14, 30.46], [-6.98, -1.14, 29.41], [-5.53, 0.29, 28.79], [-6.98, -1.14, 27.29], [-5.53, 0.29, 26.72], [-6.98, 0.29, 25.7], [-5.54, -1.14, 25.14], [-6.98, 3.14, 23.61], [-5.54, -1.16, 23.07], [-6.99, -1.15, 22.04], [-5.54, 0.24, 21.56], [-4.08, 3.16, 30.88], [-2.64, 4.59, 30.46], [-4.08, 4.6, 29.41], [-2.64, 0.29, 28.79], [-4.09, 4.59, 27.29], [-2.63, 0.29, 26.72], [-4.08, 0.29, 25.71], [-2.64, 4.6, 25.14], [-4.09, 3.16, 23.63], [-2.64, 4.61, 23.02], [-4.09, 4.6, 22.02], [-2.66, 0.32, 21.49], [-1.19, 3.16, 30.88], [-11.33, 1.73, 30.46], [-1.19, 4.6, 29.41], [-11.33, -2.58, 28.79], [-1.19, 4.59, 27.29], [-11.33, -2.58, 26.72], [-1.18, 0.29, 25.71], [-11.33, 1.73, 25.13], [-1.19, 3.18, 23.63], [-11.33, 1.75, 22.97], [-1.2, 4.62, 21.96], [-11.34, -2.5, 21.42], [-9.88, 0.29, 30.88], [-8.43, 1.73, 30.46], [-9.88, 1.73, 29.41], [-8.43, 3.16, 28.79], [-9.88, 1.72, 27.29], [-8.43, 3.16, 26.72], [-9.88, 3.15, 25.7], [-8.43, 1.73, 25.13], [-9.88, 0.32, 23.63], [-8.43, 1.75, 22.96], [-9.88, 1.74, 21.93], [-8.43, 3.25, 21.4]], "relaxed_positions_A": [[-9.94, -0.0, 7.52], [-8.28, 0.95, 7.74], [-8.28, 0.96, 9.7], [-9.94, 0.0, 10.61], [-9.94, 1.91, 11.99], [-8.28, 0.96, 13.29], [-9.94, 0.0, 14.61], [-9.94, 1.92, 15.97], [-8.28, 0.97, 17.23], [-9.94, 0.01, 18.63], [-9.93, 1.86, 19.58], [-6.63, -0.0, 7.52], [-4.97, 0.95, 7.74], [-4.97, 0.96, 9.7], [-6.62, 0.0, 10.61], [-6.63, 1.91, 11.99], [-4.97, 0.96, 13.29], [-6.62, 0.0, 14.62], [-6.62, 1.92, 15.98], [-4.98, 0.97, 17.25], [-6.61, 0.0, 18.65], [-6.66, 1.87, 19.57], [-8.28, 2.87, 7.52], [-6.63, 3.82, 7.74], [-6.62, 3.83, 9.7], [-8.28, 2.87, 10.61], [-8.28, -0.96, 11.99], [-6.62, 3.82, 13.29], [-8.28, 2.87, 14.62], [-8.28, -0.95, 15.98], [-6.62, 3.84, 17.25], [-8.29, 2.87, 18.75], [-8.27, -0.92, 19.46], [-3.32, -0.0, 7.52], [-1.66, 0.95, 7.74], [-1.65, 0.96, 9.7], [-3.31, 0.0, 10.61], [-3.31, 1.91, 11.99], [-1.66, 0.96, 13.29], [-3.31, 0.0, 14.62], [-3.31, 1.92, 15.98], [-1.67, 0.97, 17.25], [-3.28, 0.0, 18.71], [-3.35, 1.91, 19.53], [-4.97, 2.87, 7.52], [-3.31, 3.82, 7.74], [-3.31, 3.83, 9.7], [-4.97, 2.87, 10.61], [-4.97, -0.96, 11.99], [-3.31, 3.82, 13.29], [-4.97, 2.87, 14.62], [-4.97, -0.95, 15.98], [-3.3, 3.84, 17.25], [-4.99, 2.87, 18.73], [-4.93, -0.95, 19.51], [-0.0, 5.73, 7.52], [-9.94, -1.92, 7.74], [-9.94, -1.91, 9.7], [-11.59, -2.87, 10.61], [-0.0, 1.91, 11.99], [-9.94, -1.91, 13.29], [-0.0, 0.0, 14.62], [0.0, 1.92, 15.98], [-9.94, -1.9, 17.25], [-11.57, 2.87, 18.75], [-0.01, 1.94, 19.47], [-1.66, 2.87, 7.52], [-0.0, 3.82, 7.74], [-11.59, 0.96, 9.7], [-1.66, 2.87, 10.61], [-1.66, 4.78, 11.99], [0.0, 3.82, 13.29], [-1.65, 2.87, 14.62], [-1.66, 4.79, 15.98], [-11.59, 0.97, 17.24], [-1.67, 2.87, 18.67], [-1.61, 4.75, 19.57], [-6.98, 0.26, 30.93], [-5.53, 1.69, 30.5], [-6.98, 1.69, 29.45], [-5.53, 3.13, 28.84], [-6.98, 1.69, 27.33], [-5.53, 3.13, 26.76], [-6.98, 3.12, 25.75], [-5.53, 1.69, 25.15], [-6.98, 0.27, 23.64], [-5.53, 1.71, 23.02], [-6.97, 1.71, 21.95], [-5.5, 3.17, 21.46], [-4.08, 0.26, 30.93], [-2.64, 1.69, 30.5], [-4.08, 1.69, 29.45], [-2.64, 3.13, 28.84], [-4.09, 1.69, 27.33], [-2.63, 3.13, 26.76], [-4.08, 3.13, 25.75], [-2.63, 1.69, 25.16], [-4.08, 0.26, 23.66], [-2.63, 1.68, 23.07], [-4.07, 1.7, 22.01], [-2.62, 3.1, 21.54], [-1.19, 0.26, 30.93], [-11.33, -1.17, 30.5], [-1.19, 1.69, 29.45], [-11.33, 0.26, 28.84], [-1.19, 1.69, 27.33], [-11.33, 0.26, 26.76], [-1.18, 3.13, 25.74], [-11.32, -1.18, 25.15], [-1.18, 0.24, 23.64], [-11.33, -1.21, 23.08], [-1.19, 1.68, 22.05], [-11.33, 0.19, 21.58], [-9.88, 3.13, 30.93], [-8.43, -1.17, 30.5], [-9.88, -1.17, 29.45], [-8.43, 0.26, 28.84], [-9.88, -1.18, 27.33], [-8.43, 0.26, 26.76], [-9.88, 0.26, 25.74], [-8.43, -1.18, 25.15], [-9.88, 3.1, 23.63], [-8.43, -1.22, 23.08], [-9.88, -1.2, 22.05], [-8.42, 0.19, 21.58], [-6.98, 3.13, 30.93], [-5.53, -1.17, 30.5], [-6.98, -1.17, 29.45], [-5.53, 0.26, 28.84], [-6.98, -1.18, 27.33], [-5.53, 0.26, 26.76], [-6.98, 0.26, 25.74], [-5.54, -1.18, 25.16], [-6.98, 3.11, 23.64], [-5.53, -1.2, 23.08], [-6.98, -1.19, 22.05], [-5.53, 0.22, 21.56], [-4.08, 3.13, 30.93], [-2.64, 4.56, 30.5], [-4.08, 4.56, 29.45], [-2.64, 0.26, 28.84], [-4.09, 4.56, 27.33], [-2.63, 0.26, 26.76], [-4.08, 0.26, 25.75], [-2.64, 4.56, 25.16], [-4.09, 3.12, 23.65], [-2.63, 4.57, 23.04], [-4.09, 4.56, 22.03], [-2.67, 0.28, 21.48], [-1.19, 3.13, 30.93], [-11.33, 1.69, 30.5], [-1.19, 4.56, 29.45], [-11.33, -2.61, 28.84], [-1.19, 4.56, 27.33], [-11.33, -2.61, 26.76], [-1.18, 0.25, 25.75], [-11.33, 1.69, 25.15], [-1.19, 3.14, 23.65], [-11.33, 1.72, 22.99], [-1.2, 4.58, 21.96], [-11.35, -2.54, 21.41], [-9.88, 0.26, 30.93], [-8.43, 1.69, 30.5], [-9.88, 1.69, 29.45], [-8.43, 3.13, 28.84], [-9.88, 1.69, 27.33], [-8.43, 3.13, 26.76], [-9.88, 3.12, 25.74], [-8.43, 1.69, 25.15], [-9.88, 0.28, 23.64], [-8.43, 1.72, 22.98], [-9.88, 1.71, 21.94], [-8.42, 3.2, 21.4]], "largest_force_eV_per_A": 0.015}, "notes_on_the_results": {"warnings": ["Hf₃Al₃C₅ has few states at its Fermi level, which its faces, strain or doping can therefore move, and it's calculated without spin–orbit coupling."]}, "run_times": ["structure search with the learned potential PET-MAD and D3 (173 atoms): 277 s on 16 vCPUs (AMD EPYC).", "r²SCAN+rVV10 relaxation of a slab in our DFT code, 5 runs (77 to 173 atoms): 77 to 740 s each on 16 vCPUs (AMD EPYC, Intel Xeon).", "r²SCAN+rVV10 single point of a slab in our DFT code, 2 runs (173 atoms): 578 to 689 s each on 60 vCPUs (AMD EPYC, Intel Xeon).", "r²SCAN+rVV10 single point of a slab in our DFT code, 3 runs (77 to 96 atoms): 158 to 686 s each on 16 vCPUs (AMD EPYC, Intel Xeon)."]}